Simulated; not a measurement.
{"formula": "B2AsP", "space_group": "I-42d", "property": "spin–orbit splittings at the band edges", "method": {"name": "r²SCAN with spin–orbit coupling", "program": "dft", "known_error": "In our tests on 11 semiconductors with no atom heavier than tellurium, r²SCAN's split-off energies were typically 5% under the measured ones (in Carrier and Wei, arXiv:cond-mat/0403409), while its gaps are usually too narrow, and its spin splittings have had only one test against measurement (Sakano et al., arXiv:1205.3005)."}, "notes": ["The bands, and so the gap, were made self-consistent with spin–orbit coupling, with no atom moved.", "Coordinates of k are in the reciprocal axes of the conventional cell.", "The remaining notes are on the crystal's structure and ground state.", "The gap in r²SCAN is typically 20 to 30% too narrow, by our tests."], "structure": {"cell": {"a": 4.66, "c": 9.305}, "sites": [["B", "8d", 0.2684, 0.25, 0.125], ["As", "4a", 0, 0, 0], ["P", "4b", 0, 0, 0.5]], "relaxed_in": "r²SCAN", "starting_structure": "a calculated one from the Alexandria database"}, "values": {"r²SCAN_gap_without_the_coupling_eV": 1.36, "r²SCAN_gap_with_the_coupling_eV": 1.33, "valence_top_at": "Γ", "conduction_bottom_at": "near k = (0, 0, 0.41)", "valence_split_off_energy_eV": 0.12, "valence_spin_splitting_meV": 0, "valence_spin_splitting_coefficient_α_eV_Å": "under 0.05", "conduction_spin_splitting_meV": 0}, "ground_state": {"method": "r²SCAN", "program": "dft", "energy_above_hull_meV_per_atom": 17, "magnetic_order": "none"}, "notes_on_the_results": {"notes": ["Without the coupling, the valence edge at Γ has three levels within 13 meV. With it, the second pair of levels there lies 8.1 meV lower than the first, and the third 128 meV lower. That fits one threefold level which the crystal field has split, with a split-off energy of 123 meV, though the levels' orbitals weren't examined.", "Without the coupling, the conduction edge isn't a threefold level that lies clear of the other bands, so it gets no split-off energy.", "Spins at the valence edge: the band's two branches lie within 1 meV of each other. Near Γ they have no splitting that is linear in k, or one with a coefficient under 0.05 eV Å.", "Spins at the conduction edge: the band's two branches lie within 1 meV of each other. The edge is a valley away from the k-points at which time reversal makes them meet, so it has no Rashba coefficient. Of such points the band comes nearest to the edge at Γ, 213 meV higher, near which its branches part by 2αk, with α of 0.06 eV Å across [0 0 1] and next to nothing along it."]}, "run_times": {"this_property": ["r²SCAN+SOC single point with band energies (8 atoms, 5×5×5 k-mesh, with a search for the band edges): 22 s on 16 vCPUs (Intel Xeon)."]}}